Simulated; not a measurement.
{"series": "N in place of O at the interface, for amorphous Ta₂O₅ between electrodes, by the electrode", "what_changes": "the electrode", "about": "These values are gathered from the members' own records, and the series may have further members that aren't given here. A pair of members is compared in the methods that have both. The methods disagree on it if two put it in opposite orders, each by more than any stated margin, and it's otherwise too close to tell if one is within that margin. Signs are counted likewise. A percentage is null where the mean size is within the margin. Agreement between methods doesn't show that they're right.", "quantities": [{"quantity": "the formation energy at the electrode's Fermi level, with atoms from their elements, in eV", "methods_and_checks": ["Plane-wave PAW DFT, with waves that fade out about a cutoff of 510 eV and end at 561, a shifted 2×2×1 k-mesh and 0.2 eV of Gaussian smearing, extrapolated to none. The meta-GGA r²SCAN relaxed all the atoms, and so did the screened hybrid HSE06 for a defect that was put over 3.5 Å into the oxide. The other values, with the meta-GGA LAK's and the GGA PBEsol's, are single points on r²SCAN's structures. Each functional's last run had a search for lower electronic states, and a free spin unless a note says otherwise. A hybrid gives the oxide the widest gap of these, and is the least suited to the metal. Against 10 measured barriers for electrons, in stacks with stoichiometric interfaces, HSE06 was 1.34 eV off on average (42% of their size), mostly too low. That failed our check, as it did no better between like cases than predicting no change. Against 8 measured barriers for electrons, in stacks with oxidised interfaces, HSE06 was 0.80 eV off on average (25% of their size), mostly too low. That failed our check, as it did no better between like cases than predicting no change. A defect's shift of the barrier had the measured sign in 9 of 9 cases in HSE06, as a median over sites, though 7 of those medians were under 0.1 eV. No formation energy or size of a shift was checked. The members also differ in their sites' own bonding. Each stack has its own density, of 6 to 11 × 10¹³ defects per cm², and no energy is corrected to a lone defect."], "members": [{"member": "TiN(001) with 5.2 more O per nm², 2.0 Å from the electrode's outer plane at interface 1, where O234 had one Ta and one Ti", "HSE06": 3.69, "LAK": 3.64, "r²SCAN": 3.68, "PBEsol": 3.7}, {"member": "TiN(001), 2.1 Å from the electrode's outer plane at interface 1, where O206 had two Ta and one Ti", "note": "In LAK, r²SCAN and PBEsol the oxide's inner atoms hold a little charge at the Fermi level, in the tails of the electrode's states or in states of their own.", "HSE06": 2.5, "LAK": 2.58, "r²SCAN": 2.58, "PBEsol": 2.64}], "agreement": {"margin": 0.05, "all methods": {"on_each_member's_sign": {"agree": 2, "disagree": 0}, "on_each_pair's_order": {"agree": 1, "disagree": 0}}, "LAK against HSE06": {"on_each_member's_sign": {"agree": 2, "disagree": 0}, "on_each_pair's_order": {"agree": 1, "disagree": 0}, "mean_difference": 0.015, "mean_absolute_difference_as_percent_of_the_mean_size": 2.1, "mean_absolute_difference_in_changes_between_members_as_percent_of_their_mean_size": 10.9}, "r²SCAN against HSE06": {"on_each_member's_sign": {"agree": 2, "disagree": 0}, "on_each_pair's_order": {"agree": 1, "disagree": 0}, "mean_difference": 0.035, "mean_absolute_difference_as_percent_of_the_mean_size": 1.5, "mean_absolute_difference_in_changes_between_members_as_percent_of_their_mean_size": 7.6}, "PBEsol against HSE06": {"on_each_member's_sign": {"agree": 2, "disagree": 0}, "on_each_pair's_order": {"agree": 1, "disagree": 0}, "mean_difference": 0.075, "mean_absolute_difference_as_percent_of_the_mean_size": 2.4, "mean_absolute_difference_in_changes_between_members_as_percent_of_their_mean_size": 10.9}}}, {"quantity": "the shift of the electron barrier at the nearer interface, scaled in proportion to 10¹⁴ defects per cm², in eV", "methods_and_checks": ["Plane-wave PAW DFT, with waves that fade out about a cutoff of 510 eV and end at 561, a shifted 2×2×1 k-mesh and 0.2 eV of Gaussian smearing, extrapolated to none. The meta-GGA r²SCAN relaxed all the atoms, and so did the screened hybrid HSE06 for a defect that was put over 3.5 Å into the oxide. The other values, with the meta-GGA LAK's and the GGA PBEsol's, are single points on r²SCAN's structures. Each functional's last run had a search for lower electronic states, and a free spin unless a note says otherwise. A hybrid gives the oxide the widest gap of these, and is the least suited to the metal. Against 10 measured barriers for electrons, in stacks with stoichiometric interfaces, HSE06 was 1.34 eV off on average (42% of their size), mostly too low. That failed our check, as it did no better between like cases than predicting no change. Against 8 measured barriers for electrons, in stacks with oxidised interfaces, HSE06 was 0.80 eV off on average (25% of their size), mostly too low. That failed our check, as it did no better between like cases than predicting no change. A defect's shift of the barrier had the measured sign in 9 of 9 cases in HSE06, as a median over sites, though 7 of those medians were under 0.1 eV. No formation energy or size of a shift was checked. The members also differ in their sites' own bonding. Each stack has its own density, of 6 to 11 × 10¹³ defects per cm², and no energy is corrected to a lone defect."], "members": [{"member": "TiN(001) with 5.2 more O per nm², 2.0 Å from the electrode's outer plane at interface 1, where O234 had one Ta and one Ti", "HSE06": 0.1, "LAK": 0.1, "r²SCAN": 0.1, "PBEsol": 0.09}, {"member": "TiN(001), 2.1 Å from the electrode's outer plane at interface 1, where O206 had two Ta and one Ti", "note": "In LAK, r²SCAN and PBEsol the oxide's inner atoms hold a little charge at the Fermi level, in the tails of the electrode's states or in states of their own.", "HSE06": 0.06, "LAK": 0.03, "r²SCAN": 0.03, "PBEsol": 0.02}], "agreement": {"margin": 0.02, "all methods": {"on_each_member's_sign": {"agree": 1, "disagree": 0, "too_close_to_tell": 1}, "on_each_pair's_order": {"agree": 1, "disagree": 0}}, "LAK against HSE06": {"on_each_member's_sign": {"agree": 2, "disagree": 0}, "on_each_pair's_order": {"agree": 1, "disagree": 0}, "mean_difference": -0.015, "mean_absolute_difference_as_percent_of_the_mean_size": 18.8, "mean_absolute_difference_in_changes_between_members_as_percent_of_their_mean_size": 75.0}, "r²SCAN against HSE06": {"on_each_member's_sign": {"agree": 2, "disagree": 0}, "on_each_pair's_order": {"agree": 1, "disagree": 0}, "mean_difference": -0.015, "mean_absolute_difference_as_percent_of_the_mean_size": 18.8, "mean_absolute_difference_in_changes_between_members_as_percent_of_their_mean_size": 75.0}, "PBEsol against HSE06": {"on_each_member's_sign": {"agree": 1, "disagree": 0, "too_close_to_tell": 1}, "on_each_pair's_order": {"agree": 1, "disagree": 0}, "mean_difference": -0.025, "mean_absolute_difference_as_percent_of_the_mean_size": 31.2, "mean_absolute_difference_in_changes_between_members_as_percent_of_their_mean_size": 75.0}}}]}